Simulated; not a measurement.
{"series": "Core levels of the products of the adsorption of the fluorocarbons on bare NiSi(010), in the setting Pnma, whose b is the shortest axis", "what_changes": "the carbon frame", "about": "These values are gathered from the members' own records, and the series may have further members that aren't given here. A pair of members is compared in the methods that have both. The methods disagree on it if two put it in opposite orders, each by more than any stated margin, and it's otherwise too close to tell if one is within that margin. Signs are counted likewise. A percentage is null where the mean size is within the margin. Agreement between methods doesn't show that they're right.", "quantities": [{"quantity": "F 1s binding energy from the Fermi level, in eV", "methods_and_checks": ["Plane-wave PAW DFT in VASP 6.6.1, as the difference of total energies with and without a core hole, corrected on a surface for the hole's periodic images. Each functional takes the same structure, which r²SCAN+rVV10 in our DFT code relaxed, mostly from a learned potential's proposal. Each element's binding energies are tied to one measured line, so the functionals' agreement on their size shows little, and it's their changes between members that test them. The runs have a frozen core, and on our test molecules r²SCAN's 2p shifts of Al, Si, P and S were on average 6 to 7% larger than all-electron PySCF's, by up to 0.6 eV, and some metals' were off by as large a share or more. A small shift whose initial- and final-state parts nearly cancel can be off by a larger one. A member with unlike atoms of an element gives the sort that its note names. Unless the quantity names an element, that atom can be of another element from one member to the next, as the one that binds comes first. Outside metals each face has its own zero, its vacuum level, so a change of binding energy between faces includes that of their potentials, and spectra wouldn't show it as it stands. Members can differ in their site and coverage, and their own records have the known errors."], "members": [{"member": "C4F6", "note": "1s of F, bonded to Si of the surface; its sort is unchecked against measurements", "r²SCAN": 684.97, "RPBE": 684.91, "PBEsol": 684.99}, {"member": "C4F8", "note": "1s of F, bonded to Si of the surface; its sort is unchecked against measurements", "r²SCAN": 685.03, "RPBE": 684.98, "PBEsol": 685.03}], "agreement": {"margin": 0.1, "all methods": {"on_each_member's_sign": {"agree": 2, "disagree": 0}, "on_each_pair's_order": {"agree": 0, "disagree": 0, "too_close_to_tell": 1}}, "RPBE against r²SCAN": {"on_each_member's_sign": {"agree": 2, "disagree": 0}, "on_each_pair's_order": {"agree": 0, "disagree": 0, "too_close_to_tell": 1}, "mean_difference": -0.055, "mean_absolute_difference_as_percent_of_the_mean_size": 0.0, "mean_absolute_difference_in_changes_between_members_as_percent_of_their_mean_size": null}, "PBEsol against r²SCAN": {"on_each_member's_sign": {"agree": 2, "disagree": 0}, "on_each_pair's_order": {"agree": 0, "disagree": 0, "too_close_to_tell": 1}, "mean_difference": 0.01, "mean_absolute_difference_as_percent_of_the_mean_size": 0.0, "mean_absolute_difference_in_changes_between_members_as_percent_of_their_mean_size": null}}}, {"quantity": "shift of the named atom's line from the free molecule's, in eV", "methods_and_checks": ["Plane-wave PAW DFT in VASP 6.6.1, as the difference of total energies with and without a core hole, corrected on a surface for the hole's periodic images. Each functional takes the same structure, which r²SCAN+rVV10 in our DFT code relaxed, mostly from a learned potential's proposal. Each element's binding energies are tied to one measured line, so the functionals' agreement on their size shows little, and it's their changes between members that test them. The runs have a frozen core, and on our test molecules r²SCAN's 2p shifts of Al, Si, P and S were on average 6 to 7% larger than all-electron PySCF's, by up to 0.6 eV, and some metals' were off by as large a share or more. A small shift whose initial- and final-state parts nearly cancel can be off by a larger one. A member with unlike atoms of an element gives the sort that its note names. Unless the quantity names an element, that atom can be of another element from one member to the next, as the one that binds comes first. Outside metals each face has its own zero, its vacuum level, so a change of binding energy between faces includes that of their potentials, and spectra wouldn't show it as it stands. Members can differ in their site and coverage, and their own records have the known errors."], "members": [{"member": "C4F6", "note": "1s of F, bonded to Si of the surface; counted from free C4F6's F bonded to C (the mean of 4 such atoms, at 694.78 eV in r²SCAN); its sort is unchecked against measurements", "r²SCAN": -5.09, "RPBE": -5.12, "PBEsol": -5.04}, {"member": "C4F8", "note": "1s of F, bonded to Si of the surface; counted from free C4F8's F bonded to C; its sort is unchecked against measurements", "r²SCAN": -4.98, "RPBE": -4.98, "PBEsol": -4.93}], "agreement": {"margin": 0.1, "all methods": {"on_each_member's_sign": {"agree": 2, "disagree": 0}, "on_each_pair's_order": {"agree": 1, "disagree": 0}}, "RPBE against r²SCAN": {"on_each_member's_sign": {"agree": 2, "disagree": 0}, "on_each_pair's_order": {"agree": 1, "disagree": 0}, "mean_difference": -0.015, "mean_absolute_difference_as_percent_of_the_mean_size": 0.3, "mean_absolute_difference_in_changes_between_members_as_percent_of_their_mean_size": 27.3}, "PBEsol against r²SCAN": {"on_each_member's_sign": {"agree": 2, "disagree": 0}, "on_each_pair's_order": {"agree": 1, "disagree": 0}, "mean_difference": 0.05, "mean_absolute_difference_as_percent_of_the_mean_size": 1.0, "mean_absolute_difference_in_changes_between_members_as_percent_of_their_mean_size": 0.0}}}, {"quantity": "C 1s binding energy from the Fermi level, in eV", "methods_and_checks": ["Plane-wave PAW DFT in VASP 6.6.1, as the difference of total energies with and without a core hole, corrected on a surface for the hole's periodic images. Each functional takes the same structure, which r²SCAN+rVV10 in our DFT code relaxed, mostly from a learned potential's proposal. Each element's binding energies are tied to one measured line, so the functionals' agreement on their size shows little, and it's their changes between members that test them. The runs have a frozen core, and on our test molecules r²SCAN's 2p shifts of Al, Si, P and S were on average 6 to 7% larger than all-electron PySCF's, by up to 0.6 eV, and some metals' were off by as large a share or more. A small shift whose initial- and final-state parts nearly cancel can be off by a larger one. A member with unlike atoms of an element gives the sort that its note names. Unless the quantity names an element, that atom can be of another element from one member to the next, as the one that binds comes first. Outside metals each face has its own zero, its vacuum level, so a change of binding energy between faces includes that of their potentials, and spectra wouldn't show it as it stands. Members can differ in their site and coverage, and their own records have the known errors."], "members": [{"member": "C4F6", "note": "1s of C in C4F5, bonded to 2 C, and to Ni of the surface; its sort is unchecked against measurements", "r²SCAN": 283.1, "RPBE": 283.15, "PBEsol": 283.35}, {"member": "C4F8", "note": "1s of C in C4F6 (which has no bond to the surface), bonded to F and 2 C; its own record has a doubt; its sort is unchecked against measurements", "r²SCAN": 287.53, "RPBE": 287.32, "PBEsol": 287.43}], "agreement": {"margin": 0.1, "all methods": {"on_each_member's_sign": {"agree": 2, "disagree": 0}, "on_each_pair's_order": {"agree": 1, "disagree": 0}}, "RPBE against r²SCAN": {"on_each_member's_sign": {"agree": 2, "disagree": 0}, "on_each_pair's_order": {"agree": 1, "disagree": 0}, "mean_difference": -0.08, "mean_absolute_difference_as_percent_of_the_mean_size": 0.0, "mean_absolute_difference_in_changes_between_members_as_percent_of_their_mean_size": 5.9}, "PBEsol against r²SCAN": {"on_each_member's_sign": {"agree": 2, "disagree": 0}, "on_each_pair's_order": {"agree": 1, "disagree": 0}, "mean_difference": 0.075, "mean_absolute_difference_as_percent_of_the_mean_size": 0.1, "mean_absolute_difference_in_changes_between_members_as_percent_of_their_mean_size": 7.9}}}, {"quantity": "shift from the substrate's own line, of a surface atom that the species has changed, in eV", "methods_and_checks": ["Plane-wave PAW DFT in VASP 6.6.1, as the difference of total energies with and without a core hole, corrected on a surface for the hole's periodic images. Each functional takes the same structure, which r²SCAN+rVV10 in our DFT code relaxed, mostly from a learned potential's proposal. Each element's binding energies are tied to one measured line, so the functionals' agreement on their size shows little, and it's their changes between members that test them. The runs have a frozen core, and on our test molecules r²SCAN's 2p shifts of Al, Si, P and S were on average 6 to 7% larger than all-electron PySCF's, by up to 0.6 eV, and some metals' were off by as large a share or more. A small shift whose initial- and final-state parts nearly cancel can be off by a larger one. A member with unlike atoms of an element gives the sort that its note names. Unless the quantity names an element, that atom can be of another element from one member to the next, as the one that binds comes first. Outside metals each face has its own zero, its vacuum level, so a change of binding energy between faces includes that of their potentials, and spectra wouldn't show it as it stands. Members can differ in their site and coverage, and their own records have the known errors."], "members": [{"member": "C4F6", "note": "2p3/2 of surface Ni bonded to 4 Si, and to C of the species; its sort is unchecked against measurements", "r²SCAN": -0.47, "RPBE": -0.46, "PBEsol": -0.46}, {"member": "C4F8", "note": "2p3/2 of surface Si bonded to 4 Ni and Si, and to F of the species; its sort is unchecked against measurements", "r²SCAN": 0.47, "RPBE": 0.41, "PBEsol": 0.4}], "agreement": {"margin": 0.1, "all methods": {"on_each_member's_sign": {"agree": 2, "disagree": 0}, "on_each_pair's_order": {"agree": 1, "disagree": 0}}, "RPBE against r²SCAN": {"on_each_member's_sign": {"agree": 2, "disagree": 0}, "on_each_pair's_order": {"agree": 1, "disagree": 0}, "mean_difference": -0.025, "mean_absolute_difference_as_percent_of_the_mean_size": 7.4, "mean_absolute_difference_in_changes_between_members_as_percent_of_their_mean_size": 7.4}, "PBEsol against r²SCAN": {"on_each_member's_sign": {"agree": 2, "disagree": 0}, "on_each_pair's_order": {"agree": 1, "disagree": 0}, "mean_difference": -0.03, "mean_absolute_difference_as_percent_of_the_mean_size": 8.5, "mean_absolute_difference_in_changes_between_members_as_percent_of_their_mean_size": 8.5}}}]}